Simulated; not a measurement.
{"formula": "Zr2TiNiPd3As4", "space_group": "Pm", "property": "relaxed structure and formation energy", "method": {"name": "r²SCAN", "program": "dft", "known_error": "On compounds other than oxides and halides in our tests, it missed measured formation enthalpies by 0.06 eV per atom and volumes by 1.6% on average. Its competing phases and elements may have used any of our builds. Put on one zero, their energies agreed within 0.13 meV per atom in nine of ten, but about one magnetic run in fifty ended in another state."}, "notes": ["A learned potential took the relaxation's first steps, and DFT finished it. No distortion of lower symmetry was looked for, except any that an order of spins or orbitals brings, so the crystal may be unstable against one.", "The hull is built from a list of measured and predicted phases of these elements, in the same method. Most of those were relaxed by a learned potential and then loosely by DFT, which in a few left the potential's cell as it was.", "In our tests the cohesive energies of 22 transition metals missed by 0.4 eV per atom on average, and a compound carries its elements' errors in proportion.", "The states at the Fermi level are averaged over about 0.1 eV.", "A label such as Zr1 counts that element's sites, in the structure's order.", "The formation energy is relative to ω-Zr (lower in r²SCAN than its usual form), ω-Ti (lower in r²SCAN than its usual form), ferromagnetic fcc Ni, fcc Pd (ferromagnetic in r²SCAN, unlike the real metal; the moments lower that metal by about 10 meV per Pd atom) and black As (not its usual form).", "Our list of phases has no other structure of this formula, so none was compared."], "values": {"formation_energy_eV_per_atom": -0.85, "energy_above_hull_meV_per_atom": 26, "cohesive_energy_eV_per_atom": 4.9, "band_gap_eV": 0.0, "states_at_fermi_level_per_eV_per_atom": 0.13, "unenhanced_sommerfeld_coefficient_mJ_per_K2_per_mol_of_atoms": 0.32, "density_g_per_cm3": 8.01, "volume_Å3_per_atom": 17.1, "magnetic_order": "none", "dimensions_of_bonding": 3, "is_polar": true, "nearest_neighbours_Å": {"Ni–As": 2.4, "Pd–As": 2.46, "Ti–As": 2.52, "Zr–As": 2.71}, "neighbours": {"Zr1": "5 As (2 at 2.78, 1 at 2.83 and 2 at 2.95 Å), 1 Ni at 2.81 Å, 5 Pd (4 at 2.91 and 1 at 3.25 Å), 2 Ti at 3.34 and 3.46 Å and 2 Zr at 3.49 Å [1 more As at 3.79 Å]", "Zr2": "5 As (2 at 2.71, 1 at 2.82 and 2 at 2.87 Å), 4 Pd (1 at 2.81, 2 at 3.02 and 1 at 3.16 Å), 2 Ni at 2.91 Å and 2 Zr at 3.49 Å [1 more As at 3.61 Å]", "Ti": "5 As (1 at 2.52, 2 at 2.63 and 2 at 2.77 Å), 5 Pd (2 at 2.98, 1 at 3.00 and 2 at 3.08 Å), 1 Ni at 3.12 Å and 2 Zr at 3.34 and 3.46 Å", "Ni": "4 As (1 at 2.40, 2 at 2.41 and 1 at 2.68 Å), 2 Pd at 2.69 Å, 3 Zr (1 at 2.81 and 2 at 2.91 Å) and 1 Ti at 3.12 Å [NiAs₄ tetrahedron, uneven bonds, angles 99 to 117°]", "Pd1": "4 As (1 at 2.46, 2 at 2.53 and 1 at 2.58 Å), 2 Pd at 2.88 Å, 1 Ti at 3.00 Å and 3 Zr (2 at 3.02 and 1 at 3.25 Å)", "Pd2": "4 As (1 at 2.48, 2 at 2.52 and 1 at 2.61 Å), 2 Ni at 2.69 Å, 3 Zr (1 at 2.81 and 2 at 2.91 Å) and 2 Ti at 3.08 Å [PdAs₄ tetrahedron, angles 100 to 116°]", "Pd3": "4 As (2 at 2.57, 1 at 2.60 and 1 at 2.62 Å), 2 Pd at 2.88 Å, 3 Zr (2 at 2.91 and 1 at 3.16 Å) and 2 Ti at 2.98 Å", "As1": "3 Pd (1 at 2.46 and 2 at 2.52 Å), 1 Ti at 2.52 Å, 1 Ni at 2.68 Å and 2 Zr at 2.87 Å", "As2": "1 Ni at 2.40 Å, 3 Pd (2 at 2.57 and 1 at 2.58 Å) and 3 Zr (2 at 2.71 and 1 at 2.83 Å)", "As3": "4 Pd (1 at 2.48, 2 at 2.53 and 1 at 2.62 Å), 2 Ti at 2.77 Å and 3 Zr (2 at 2.78 and 1 at 2.82 Å)", "As4": "2 Ni at 2.41 Å, 2 Pd at 2.60 and 2.61 Å, 2 Ti at 2.63 Å and 2 Zr at 2.95 Å"}, "shortest_distances_of_other_pairs_Å": {"Ti–Ti": 3.86, "Ni–Ni": 3.86}, "lowest_mixture_of_other_formulas": [{"formula": "Zr3Pd4As4", "space_group": "Pm", "share_of_atoms": 0.667, "formation_energy_eV_per_atom": -0.934, "structure_is_from": "OQMD"}, {"formula": "Ti3Ni4As4", "space_group": "Pm", "share_of_atoms": 0.167, "formation_energy_eV_per_atom": -0.76, "structure_is_from": "OQMD"}, {"formula": "Ti3Ni2Pd2As4", "space_group": "Pm", "share_of_atoms": 0.167, "formation_energy_eV_per_atom": -0.757, "structure_is_from": "OQMD"}], "energy_above_that_mixture_meV_per_atom": 26}, "structure": {"cell": {"a": 6.494, "b": 3.862, "c": 7.501, "beta": 90.11}, "sites": [["Zr", "1a", 0, 0, 0], ["Zr", "1b", 0.0777, 0.5, 0.618], ["Ti", "1a", 0.5105, 0, 0.1339], ["Ni", "1a", 0.9094, 0, 0.3658], ["Pd", "1a", 0.4041, 0, 0.7446], ["Pd", "1b", 0.1669, 0.5, 0.2517], ["Pd", "1b", 0.6957, 0.5, 0.8783], ["As", "1a", 0.3163, 0, 0.4247], ["As", "1a", 0.7911, 0, 0.6682], ["As", "1b", 0.2994, 0.5, 0.9415], ["As", "1b", 0.7671, 0.5, 0.2189]], "relaxed_in": "r²SCAN", "before_relaxation": {"source": "a calculated one from the Open Quantum Materials Database", "space_group": "Pm", "cell": {"a": 6.5, "b": 3.883, "c": 7.564, "beta": 90.05}, "sites": [["Zr", "1a", 0, 0, 0], ["Zr", "1b", 0.0773, 0.5, 0.621], ["Ti", "1a", 0.5114, 0, 0.1335], ["Ni", "1a", 0.9092, 0, 0.3675], ["Pd", "1a", 0.4014, 0, 0.7465], ["Pd", "1b", 0.1716, 0.5, 0.2549], ["Pd", "1b", 0.6941, 0.5, 0.8773], ["As", "1a", 0.3226, 0, 0.4266], ["As", "1a", 0.7877, 0, 0.6682], ["As", "1b", 0.3, 0.5, 0.9441], ["As", "1b", 0.7677, 0.5, 0.2194]]}}, "notes_on_the_results": {"notes": ["Through its 5 As, Zr1 shares edges with 4 Zr, 2 Ti, 1 Ni and 5 Pd, and corners with 4 Ti, 3 Ni and 5 Pd. Through its 5 As, Zr2 shares edges with 4 Zr, 2 Ni and 4 Pd, and corners with 4 Ti and 8 Pd. Through its 5 As, Ti shares edges with 2 Zr, 2 Ti, 1 Ni and 5 Pd, and corners with 8 Zr, 3 Ni and 5 Pd. Through its 4 As, Ni shares edges with 3 Zr, 1 Ti and 2 Pd, and corners with 3 Zr, 3 Ti, 2 Ni (Ni–As–Ni 107°) and 6 Pd. Through its 4 As, Pd1 shares edges with 3 Zr, 1 Ti and 2 Pd, and corners with 5 Zr, 3 Ti, 2 Ni and 6 Pd (Pd–As–Pd 100 to 130°). Through its 4 As, Pd2 shares edges with 3 Zr, 2 Ti and 2 Ni, and corners with 3 Zr, 2 Ti and 8 Pd (Pd–As–Pd 100 to 130°). Through its 4 As, Pd3 shares edges with 3 Zr, 2 Ti and 2 Pd, and corners with 5 Zr, 4 Ni and 4 Pd (Pd–As–Pd 97 to 121°).", "No lower state came from starting with parallel or opposed spins.", "It has no gap, as the valence and conduction bands overlap, by at least 0.21 eV."]}, "run_times": {"relaxation_and_ground_state": ["The learned potential PET-OMat, first guess at the structure, which DFT may not use (11 atoms): 10 s on 4 vCPUs (AMD EPYC).", "r²SCAN single point, 4 runs (11 atoms): from 12 s (168 k-points, light settings) to 17 s (54 k-points, spin-polarised) on 4 vCPUs (AMD EPYC), summing to 61 s.", "r²SCAN single point, 8 runs: from 13 s (11 atoms, 480 k-points) to 57 s (22 atoms, 96 k-points, spin-polarised, light settings) on 16 vCPUs, summing to 4.4 min.", "r²SCAN relaxation (11 atoms, 210 k-points, 6 steps): 29 s on 16 vCPUs (Intel Xeon).", "r²SCAN single point with band energies, 3 runs (11 atoms, 240 k-points): from 18 s (bands at 49 k-points) to 84 s (bands at 1,109 k-points) on 16 vCPUs (Intel Xeon), summing to 2.6 min.", "r²SCAN single point with band energies (11 atoms, 240 k-points, bands at 10 k-points): 22 s on 4 vCPUs (AMD EPYC).", "Together these used 2.1 vCPU-hours."]}}